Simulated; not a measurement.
{"formula": "Sc3As", "space_group": "Pnma", "property": "Bader charges", "method": {"name": "r²SCAN, with Bader's analysis of the density", "program": "our DFT code", "known_error": "In our tests on over 100 crystals, our DFT code's and VASP's mean charges of an element differed by 0.01 e in the median, and by about 0.3 e at most, in perchlorates, where our DFT code's match a calculation with all the electrons."}, "notes": ["Sites are numbered by element in the order of the structure's list, and are given only where an element's atoms differ by 0.05 e or more.", "A Bader charge is not an oxidation state: in a salt it's usually smaller, and in an alloy it also counts how the atoms share the space.", "Our own script averages the atoms' charges, and gives any maximum of the density on a bond between two like atoms of a non-metal or metalloid to those atoms.", "Electrons between the atoms, as in an electride, count as an atom's unless the density has a maximum there."], "values": {"mean_charges_e": {"Sc": 0.76, "As": -2.27}, "charges_of_unlike_sites_e": {"Sc1": 0.86, "Sc2": 0.7}, "mean_basin_volumes_Å3": {"Sc": 18.6, "As": 31.1}}, "structure": {"cell": {"a": 6.877, "b": 8.632, "c": 5.865}, "sites": [["Sc", "4c", 0.0236, 0.25, 0.1418], ["Sc", "8d", 0.1803, 0.0473, 0.6432], ["As", "4c", 0.3744, 0.25, 0.9199]], "relaxed_in": "r²SCAN", "starting_structure": "a calculated one from the Alexandria database"}, "ground_state": {"method": "r²SCAN", "program": "our DFT code", "energy_above_hull_meV_per_atom": 7, "magnetic_order": "none"}, "run_times": {"this_property": ["Our DFT code, r²SCAN single point with Bader charges (16 atoms, 240 k-points): 20 s on 16 vCPUs (AMD EPYC)."]}}